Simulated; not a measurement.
{"formula": "CoI2", "space_group": "P-3m1", "property": "the gap and the moments in a hybrid functional", "method": {"name": "a hybrid functional, starting from the crystal as relaxed in r²SCAN+U+rVV10 (U = 2.3 eV on Co)", "program": "dft", "settings": {"hybrid": "r2SCAN0"}, "run_in": "r²SCAN0", "as_run": ["The DFT code calculated the crystal as relaxed in r²SCAN+U+rVV10, with no atom moved and in its magnetic order, in r²SCAN0, which has 25% exact exchange at every range, with the rest of exchange and correlation from r²SCAN."], "in_general": "Bands and any moments are made self-consistent in the hybrid from the ground state's magnetic order, with atoms held and without spin–orbit coupling. The less a crystal screens, the more exact exchange it needs. In our tests against 125 nonmagnetic solids' measured gaps, HSE06 was mostly nearer where PBE0 gave under 5 eV, which averaged 0.5 too wide. PBE0 was nearer above. Beyond 6.5 eV both fell short. The DFT code gives the levels and the moments, and our own scripts find the band edges among them.", "caveats": ["Spin–orbit coupling, which is left out, may narrow this gap. In our tests on 207 iodides, pooled over methods from PBE and r²SCAN to hybrids and G₀W₀, it took 0.2 eV off the gap in the median, and up to 0.5."]}, "structure": {"cell": {"a": 4.039, "c": 6.642}, "sites": [["Co", "1a", 0, 0, 0], ["I", "2d", "1/3", "2/3", 0.2357]], "relaxed_in": "r²SCAN+U+rVV10 (U = 2.3 eV on Co)", "starting_structure": "a calculated one from the Materials Project"}, "values": {"band_gap_by_r²SCAN0_in_eV": 4.0}, "notes_on_the_results": {"notes": ["The DFT code calculated the crystal as relaxed in r²SCAN+U+rVV10, with no atom moved and in its magnetic order, in r²SCAN0, which has 25% exact exchange at every range, with the rest of exchange and correlation from r²SCAN.", "Band gap (r²SCAN0): 4.00 eV, indirect. The least direct gap is 4.04 eV. That is in the zone of the magnetic cell, which is twice as large as the crystal's primitive cell and folds its bands. Spin–orbit coupling, which is left out, may narrow this gap. In our tests on 207 iodides, pooled over methods from PBE and r²SCAN to hybrids and G₀W₀, it took 0.2 eV off the gap in the median, and up to 0.5. r²SCAN+U+rVV10's own gap is 2.00 eV, and its least direct gap is 2.02 eV.", "Moments in r²SCAN0: Co 2.70 (2.62 before) μB, with a net moment of 0.00 μB per formula unit."]}, "run_times": {"this_calculation": ["r²SCAN0 single point with band energies (6 atoms, 50 k-points, bands at 5 k-points, spin-polarised): 83 s on 16 vCPUs (Intel Xeon)."]}}